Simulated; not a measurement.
{"formula": "Li2YCl5", "space_group": "Cmcm", "property": "refractive index and optical absorption", "method": {"name": "r²SCAN+rVV10 by independent particles, moved to HSE06's gap, without excitons, local fields, phonons or spin–orbit coupling", "program": "dft", "known_error": "In our tests on 54 crystals with direct gaps over 1.2 eV, it missed the refractive index measured below the gap by 3% on average, while Abbe numbers were about a quarter too high, and absorption near the edge was often only half the measured."}, "notes": ["The onsets rest on HSE06's gap, which is too narrow in such halides, and leave out excitons, which lower a real edge and so take back part of that error. In our tests on five, that gap lay from 1.5 eV under the measured edge of absorption to 0.3 above it.", "The remaining notes are on the crystal's structure and ground state.", "The gap of a halide in r²SCAN+rVV10 is typically 25 to 35% too narrow, by our tests."], "structure": {"cell": {"a": 5.11, "b": 12.032, "c": 12.905}, "sites": [["Li", "8f", 0, 0.1442, 0.0382], ["Y", "4c", 0, 0.7952, 0.25], ["Cl", "4c", 0, 0.2413, 0.25], ["Cl", "8f", 0, 0.0417, 0.6208], ["Cl", "8f", 0, 0.3234, 0.5734]], "relaxed_in": "r²SCAN+rVV10", "starting_structure": "a calculated one from the Alexandria database"}, "values": {"refractive_index_at_long_wavelengths": 1.69, "electronic_permittivity": 2.84, "refractive_index_at_589_nm": 1.71, "refractive_index_at_589_nm_by_polarisation": {"along a": 1.69, "along b": 1.71, "along c": 1.74}, "birefringence_at_long_wavelengths": 0.043, "birefringence_at_589_nm": 0.046, "abbe_number": 41, "onset_of_direct_absorption_at_1_per_μm_eV": 6.1, "onset_above_band_gap_eV": 0.38, "onset_of_direct_absorption_at_10_per_μm_eV": 6.37, "direct_absorption_at_589_nm_per_μm": 0, "efficiency_of_an_ideal_solar_cell_0.5_μm_thick_by_direct_absorption_percent": 0.0}, "ground_state": {"method": "r²SCAN+rVV10", "program": "dft", "energy_above_hull_meV_per_atom": 70, "magnetic_order": "none"}, "notes_on_the_results": {"notes": ["Every transition is moved up by 0.91 eV, which makes the least direct gap 5.84 eV, as in HSE06. The band gap in HSE06 is 5.72 eV, and without phonons nothing is absorbed between the two.", "The transition across r²SCAN+rVV10's least direct gap, at Γ, is forbidden or nearly so: its Kane energy 2|p|²/m is under 0.01 eV. The first transition at that point whose mean Kane energy is 1 eV or more lies 1.12 eV higher.", "Some polarisation reaches 1 per μm at 6.02 eV, and at 6.23 eV all of them do, a spread of 0.21 eV. By axis, it is first reached at 6.23 eV along a, 6.19 eV along b and 6.02 eV along c.", "Up to 13 eV, the mean ε₂, smoothed by 0.1 eV, has peaks of 3.0 at 7.0 eV, 4.5 at 9.3 eV and 3.9 at 12.5 eV."]}, "run_times": {"this_property": ["HSE06 single point with band energies (16 atoms, 24 k-points, bands at 5 k-points): 25 s on 16 vCPUs (Intel Xeon).", "r²SCAN+rVV10 single point with independent-particle optics (16 atoms, 48 k-points, 24-point k-mesh for the optics, 135 bands, k·p interpolation between the k-points): 2.2 min on 4 vCPUs (Intel Xeon).", "r²SCAN+rVV10 single point with independent-particle optics (16 atoms, 48 k-points, 1 k-point for the optics, 52 empty bands): 57 s on 4 vCPUs (Intel Xeon).", "Together these used 19 vCPU-minutes."]}}